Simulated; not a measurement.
{"formula": "Be2Si2AsP3", "space_group": "C2", "property": "point defect", "of": {"defect": "V on Be's site"}, "method": {"name": "r²SCAN supercell at one k-point, searched from several starting structures in PBEsol, corrected for its size, and set against HSE06's band edges", "program": "VASP 6.6.1, with our DFT code for the band edges and the permittivity, and pydefect 0.10.1 for the correction", "known_error": "Twenty-nine levels of Ti to Cu, nearly all in tetrahedral semiconductors, were 0.2 eV from measured ones on average, but both in gaps of over 3.5 eV were 0.8 too high; formation energies were 0.5 eV off for Schottky and Frenkel pairs, nearly all in halides, and a like calculation of neutral oxygen vacancies was 0.8 eV off."}, "notes": ["Charges from +3 to −3 were calculated, in a supercell of 48 atoms whose images lie 9.7 Å apart. There, at one mean-value k-point, away from Γ, VASP relaxed 41 defect structures with PBEsol, and then, with r²SCAN, the best at each charge that the defect held. A relaxation stops, often at its first step in the second functional, once it is predicted to gain under 4 meV more in the first or 8 meV in the second, and that gain is counted. One that runs out of steps may have up to 50 meV left. The size correction (after Kumagai and Oba) uses a static permittivity of 9.9 to 10.3 by axis.", "Only the nearest neighbours are listed, so longer bonds may be left out.", "The remaining notes are on the crystal's structure and ground state.", "The gap in r²SCAN is typically 20 to 30% too narrow, by our tests."], "caution": "Some of these results are doubtful; see the notes after them.", "values": {"host_band_gap_eV": 1.68, "stable_charges": [1, 0], "further_charges_may_be_stable": true, "transition_levels": [{"charges": "+1/0", "above_valence_band_eV": 1.21, "below_conduction_band_eV": 0.47}], "formation_energy_with_fermi_level_at_valence_band_top_eV": {"+1": 0.84, "0": 2.05, "-1": 4.04}, "formation_energy_with_fermi_level_in_mid_gap_eV": 1.69, "growth_for_these_energies": {"favours_the_defect": "most", "chemical_potentials_from_elements_at_0_K_eV": {"V": -1.31, "Be": -0.73}, "in_equilibrium_with": ["solid BeSiAs₂ from the Materials Project", "solid BeSiP₂ from the Materials Project", "solid SiAs (structure by analogy)", "solid VP from the Materials Project"]}, "unpaired_electrons": {"+1": 2, "0": 3}, "capture_of_a_carrier": {"charge_before": 0, "captures": "hole", "zero_phonon_line_eV": 1.21, "relaxation_energy_eV": 0.17, "mean_phonon_energy_meV": 35, "huang_rhys_factor": 4.8, "classical_barrier_to_nonradiative_capture_eV": 1.59, "emission_peak_if_radiative_eV": 1.04, "emission_width_at_300_K_eV": 0.24}}, "structure": {"cell": {"a": 11.519, "b": 5.168, "c": 5.174, "beta": 116.53}, "sites": [["Be", "4c", 0.128, 0, 0.8702], ["Si", "4c", 0.1268, 0.4867, 0.3824], ["As", "2a", 0, 0.761, 0], ["P", "2b", 0, 0.2283, 0.5], ["P", "4c", 0.25, 0.2424, 0.2379]], "relaxed_in": "r²SCAN", "starting_structure": "a calculated one from the Open Quantum Materials Database"}, "ground_state": {"method": "r²SCAN", "program": "our DFT code", "energy_above_hull_meV_per_atom": 4, "magnetic_order": "none"}, "notes_on_the_results": {"notes": ["Aligned by the mean electrostatic potential, HSE06's valence-band top lies 0.31 eV below r²SCAN's, and its conduction-band bottom 0.08 eV above r²SCAN's, whose gap is 1.29 eV with the supercell's settings. Unless it is said below, a deep level stays put while those edges move, so its depth changes by that edge's shift.", "No negative state was found to be stable in the gap (though the crossing (0/−1) lies only 0.31 eV inside the conduction band).", "At a charge of +1, with two unpaired electrons and 86% of the atoms' spin on one V, it has 3 P at 2.35 Å and 1 As at 2.42 Å, where Be had 3 P at 2.18 Å and 1 As at 2.24 Å. At a charge of 0, with three unpaired electrons and 87% of the atoms' spin on one V, it has 3 P at 2.36 Å and 1 As at 2.45 Å, where Be had 3 P at 2.18 Å and 1 As at 2.24 Å.", "These energies put the crystal 4 meV per atom above its competing phases of other formulas, which is within the functional's error, so it is taken as level with them, which narrows the chemical potentials' range or fixes them.", "At a charge of 0 the defect can capture a hole from the valence-band top, which frees 1.21 eV. The atoms then move, by 1.7 amu^½ Å in mass-weighted distance, and give 0.17 eV to phonons, so the emission peaks at 1.04 eV. Of that relaxation, 0.03 eV is the correction for the cell's size, mostly for the ions' polarisation beyond it. The motion and its forces are only those within the cell. By the forces that set off that motion, the phonons' mean energy is 35 meV, and so the Huang–Rhys factor is 4.8. That makes the band 0.18 eV wide at half its height in the cold, and 0.24 eV at 300 K. The two states' parabolas cross 1.6 eV up, which is the classical barrier to capture without light. Any error in HSE06's gap passes into these energies. Stiff modes rule the phonons' mean energy, so the Huang–Rhys factor is a lower bound. This isn't the light of a transition within V's own d or f shells, which wasn't calculated. In our tests in GaN, this method's emission peaks were 0.15 to 0.9 eV too low.", "Where V has a partly filled d or f shell, its levels are less sure, since r²SCAN misplaces such a shell. At a charge of +3 a state with two unpaired electrons lay lowest in PBEsol, but had some of its charge in a band. So the one that was kept, with no unpaired electrons, may be an excited state, and that charge more stable than it seems.", "With the Fermi level at the valence-band top, the formation energy is 2.20 eV at a charge of +3, 6.57 eV at −2 and 9.28 eV at −3. By these runs those charges are never stable, and in a larger cell the defect may not keep them."]}, "run_times": {"this_property": ["Our DFT code, r²SCAN single point (8 atoms, 75 k-points): 9 s on 4 vCPUs (AMD EPYC).", "Our DFT code, HSE06 single point with band energies (8 atoms, 128 k-points, bands at 1 k-point): 62 s on 16 vCPUs (AMD EPYC).", "Our DFT code, r²SCAN single point with band energies (8 atoms, 128 k-points, bands at 4 k-points): 11 s on 4 vCPUs (AMD EPYC).", "Our DFT code, r²SCAN DFPT Γ-point phonons, permittivity and Born charges with their ground state (8 atoms, 144 k-points, 9×9×9 k-mesh for the density and further k-points of its own for the field's response): 47 s on 16 vCPUs (AMD EPYC).", "pydefect, finite-size charge corrections, 46 runs: 2 to 3 s each on 4 vCPUs (AMD EPYC), summing to 97 s.", "Its runs, timed or not, include those on the perfect crystal, and any on an element, but not those behind its hull of competing phases."]}}